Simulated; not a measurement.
{"formula": "BaTiO3", "space_group": "P4mm", "property": "effective masses", "method": {"name": "r²SCAN without spin–orbit coupling or phonons, as the bare bands' conductivity masses, averaged over each edge's carriers at 300 K", "program": "The DFT code and BoltzTraP2 26.3.1", "known_error": "In our tests against HSE06 with spin–orbit coupling, r²SCAN's mean masses were 8% off for the electrons of 12 semiconductors and 13% off for the holes of nine, which were mostly too light."}, "notes": ["A carrier's mass is the harmonic mean over directions.", "The distance to the next band is the least at one k-point, among the states within 0.1 eV of the edge.", "Values are capped at 50 mₑ. A heavier mass is only rough, and the interpolation's noise can make it far too light.", "The remaining notes are on the crystal's structure and ground state.", "The gap in r²SCAN is typically 20 to 30% too narrow, by our tests."], "structure": {"cell": {"a": 3.972, "c": 4.113}, "sites": [["Ba", "1a", 0, 0, 0], ["Ti", "1b", 0.5, 0.5, 0.4819], ["O", "1b", 0.5, 0.5, 0.0391], ["O", "2c", 0.5, 0, 0.5221]], "relaxed_in": "r²SCAN", "starting_structure": "a measured one from the Crystallography Open Database"}, "values": {"electron_mass_mₑ": 0.72, "electron_masses_by_direction_mₑ": {"in the ab plane": 0.49, "along c": 13}, "electron_density_of_states_mass_mₑ": 1.3, "effective_density_of_conduction_states_at_300_K_per_cm3": 3.8e+19, "conduction_bottom_at": "Γ", "distance_to_the_next_conduction_band_eV": 0.39, "hole_mass_mₑ": 1.6, "hole_masses_by_direction_mₑ": {"in the ab plane": 1.1, "along c": "over 50"}, "hole_density_of_states_mass_mₑ": 3.3, "effective_density_of_valence_states_at_300_K_per_cm3": 1.5e+20, "valence_top_at": "A", "distance_to_the_next_valence_band_eV": 0.25}, "measured": ["Measured: electron mass 6.5 m_e.", "Measured: electron mass 6.5 m_e (n-type)."], "ground_state": {"method": "r²SCAN", "program": "dft", "energy_above_hull_meV_per_atom": 0, "magnetic_order": "none"}, "notes_on_the_results": {"notes": ["Holes, whose edge lies at A: 1.06 mₑ in the ab plane and 110 along c, with a harmonic mean of 1.59. Their density-of-states mass, with all bands and valleys, is 3.27 mₑ. At the edge's own wavevector, the next band lies 0.35 eV lower. Among the states within 0.1 eV of the edge, that vertical distance falls to about 0.25 eV."]}, "run_times": {"this_property": ["r²SCAN single point with band energies, 6 runs (5 atoms, 128 k-points): from 7 s (bands at 90 k-points) to 16 s (bands at 320 k-points) on 4 vCPUs, summing to 64 s.", "BoltzTraP2, band interpolation and Boltzmann transport (5 atoms, 6 bands, 546 irreducible k-points): 42 s on 4 vCPUs (AMD EPYC).", "Together these used 7.1 vCPU-minutes."]}}